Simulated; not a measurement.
{"fragment": "Ta(NH3)I4", "formula": "TaH3NI4", "face": "ε-TaN(10-11)", "about": "Part of a network of reactions for the thermal atomic layer deposition of TaN on itself. The slab was cut from the crystal at rev-vdW-DF2's lattice (a = 5.210, c = 2.913 Å), and is 9.2 Å thick, with its lowest 58% of atoms held and N outermost. In rev-vdW-DF2 it had the lowest surface energy of 12 endings with the film's own formula, of 4 low-index faces that aren't polar, each in its smallest cell. In rev-vdW-DF2's tests of this slab with Cl, CO and an adatom, a finer k-mesh than the energies' moved an energy of adsorption by up to 0.02 eV (0.7%), a wider cell (where the site was the same) by 0.006 eV (0.3%), and more held layers by 0.03 eV (1.1%), where the percentages are of those energies' mean size. Vibrations are taken on a rigid slab, so by the reduced mass the stretch of a bond to one of its N, other than H's, can be a quarter or more too low. The film is taken to be this form of the crystal, though it may grow in another, or be amorphous.", "method": "Plane-wave PAW DFT. rev-vdW-DF2 made the structures and vibrations, from starts that learned potentials proposed, and r²SCAN+rVV10, optB88-vdW and RPBE are single points on those structures. optB88-vdW is close kin to rev-vdW-DF2, so their agreement shows little, and RPBE has no dispersion, so it binds large fragments too weakly. A star marks what is adsorbed. Each fragment is alone in its cell on a clean face, where a film that grows is crowded and rough. Energies are electronic, with no zero-point energy unless they say so. The slab is Ta48N48, with its lowest 56 atoms held, in a cell of 1.12 nm² by 27.5 Å, with a dipole correction. Its k-mesh is 2×2 shifted for structures and 3×3 shifted for energies, which are extrapolated from a Gaussian smearing of 0.2 eV. Each energy had a search for lower electronic states. rev-vdW-DF2's also tested for a magnet, and the other methods have spin only where it found one. Free molecules and solids were relaxed in rev-vdW-DF2 too, in cells and meshes of their own, and each method has one cutoff for them and the slab. Atoms count as bonded within 1.22 times the sum of their covalent radii plus 0.1 Å, and hollows of different stacking aren't told apart. Wavenumbers are with the slab held still, so by the reduced mass the stretch of a bond to one of its atoms is too low, by up to about half where that atom is much the lighter.", "search": "The learned potential PET-MAD relaxed 112 starts, which were made by docking it at random sites. It then tried 96 changes to the lowest. Another learned potential relaxed 144 more starts. DFT relaxed 5 of the proposed structures.", "known_errors": ["Against 9 binding energies of H, O and small molecules on Ru, Rh and Ir, derived from measurements, the mean absolute error was 0.33 eV (29% of the mean size) in rev-vdW-DF2, 0.49 (43%) in r²SCAN+rVV10, 0.33 (29%) in optB88-vdW and 0.29 (25%) in RPBE. In rev-vdW-DF2, all of them were too strong. RPBE's error is mostly that of NH₃ and two alkanes, which it binds too weakly or not at all. In rev-vdW-DF2, 7 differences between them of over 0.2 eV (0.61 on average) were 25% off, and 100% had the right sign. So rev-vdW-DF2 missed our pass mark (0.2 eV and 25%, with differences under 50% off and 85% right in sign). Trends between faces are barely tested. No measured case had a halogen, a precursor or a large ligand, or was on Mo or a compound.", "In all 26 whole reactions that were checked against tabulated enthalpies (of metal halides, carbonyls and RuO₄), all four methods put the way from the gaseous precursor to the film too far uphill, by a mean 1.6 to 1.9 eV a molecule (47% to 57% of the mean size). Their spread doesn't show this error, and how it's shared among the steps is unknown.", "A random 75 early fragments were searched again, about three times as hard and from another seed. In rev-vdW-DF2 that found a state over 0.1 eV lower (3% of a mean formation energy) in 6 of them, by at most 0.8 eV. The larger ones among them had had about 50 to 65 starts on PET-MAD, where later ones have 112."], "first_starts_that_became_something_else_on_PET-MAD": {"Ta(NH3)I3* + I*": 55, "Ta(NH3)I2* + 2 I*": 25, "Ta(NH3)I* + 3 I*": 3, "TaI4* + NH3*": 1, "others": 1}, "formation_energy_eV": {"reaction": "Ta(solid) + 4 HI(g) + NH3(g) → Ta(NH3)I4* + 2 H2(g)", "rev-vdW-DF2": -8.66, "r²SCAN+rVV10": -9.39, "optB88-vdW": -9.02, "RPBE": -6.22, "range": "3.17 eV, 38% of their mean size (0.73 eV without RPBE)", "signs": "agree"}, "in_rev-vdW-DF2": {"bonded": "Ta to 1 N and 2 Ta; I to 1 Ta (×2); I to 2 Ta", "bonds_to_the_slab_Å": {"Ta1–N(s)": [2.02], "Ta1–Ta(s)": [3.05, 3.09], "I3–Ta(s)": [2.89], "I4–Ta(s)": [2.85], "I5–Ta(s)": [2.82, 3.17]}, "own_bonds_Å": {"Ta1–I2": 2.86, "Ta1–I3": 3.09, "Ta1–I4": 2.83, "Ta1–I5": 2.89, "Ta1–N6": 2.33, "N6–H7": 1.03, "N6–H8": 1.03, "N6–H9": 1.03}, "bader_charge_e": -0.28, "bader_charges_e": {"Ta1": 1.55, "I2": -0.53, "I3": -0.48, "I4": -0.44, "I5": -0.45, "N6": -1.08, "H7": 0.39, "H8": 0.37, "H9": 0.38}, "work_function_eV": {"clean": 4.28, "with_it": 4.58}, "d_band_centre_of_the_bonded_atoms_when_clean_eV": 0.88, "largest_move_of_a_slab_atom_Å": 0.15, "wavenumbers_cm-1": "26 32 39 45 65 68 71 86 105 106 118 129 135 147 167 186 211 245 338 667 686 1218 1561 1589 3266 3371 3409", "poses_and_their_eV_above_it_on_the_structures_mesh": [["Ta to 1 N and 2 Ta; I to 1 Ta (×2); I to 2 Ta", 0.0], ["Ta to 1 N and 2 Ta; I to 2 Ta; I to 1 Ta (×2)", 0.15]], "structure_Å": "Ta1 0.00 0.00 1.70; I2 0.06 0.74 4.46; I3 2.92 0.95 2.06; I4 -2.00 -1.94 2.19; I5 -2.08 2.01 1.80; N6 1.14 -1.80 2.63; H7 0.83 -1.94 3.60; H8 0.96 -2.67 2.11; H9 2.15 -1.63 2.65; Ta(s) 0.26 0.69 -1.26; Ta(s) -1.05 -1.90 -0.50; N(s) 0.76 -0.93 0.07; Ta(s) 4.30 0.74 -0.47; Ta(s) -3.25 0.68 -0.83; Ta(s) -0.99 3.25 -0.49"}, "doubts": ["Some of these results are doubtful; see the notes after them."], "notes_on_the_results": {"doubts": ["In DFT 3 of its 5 starts didn't stay whole, and the lowest of those became Ta(NH3)I3* + I*, so this minimum may be a high and short-lived one, whose energy is no guide to how strongly the face binds it."]}, "run_times": ["a search for a fragment's poses with the learned potential PET-MAD (105 atoms): 787 s on 16 vCPUs (AMD EPYC).", "relaxations with a learned potential, and not DFT (105 atoms): 30 s on one shared H100.", "rev-vdW-DF2 relaxation of a slab, 6 runs (96 to 105 atoms): 72 to 826 s each on 16 vCPUs (AMD EPYC, Intel Xeon).", "rev-vdW-DF2 single point on a slab, with a search for lower electronic states, 3 runs (96 to 105 atoms): 88 to 706 s each on 16 vCPUs (AMD EPYC, Intel Xeon).", "r²SCAN+rVV10 single point on a slab, with a search for lower electronic states, 2 runs (96 to 105 atoms): 280 to 748 s each on 16 vCPUs (AMD EPYC, Intel Xeon).", "optB88-vdW single point on a slab, with a search for lower electronic states, 2 runs (96 to 105 atoms): 94 to 127 s each on 16 vCPUs (AMD EPYC, Intel Xeon).", "RPBE single point on a slab, with a search for lower electronic states, 2 runs (96 to 105 atoms): 83 to 103 s each on 16 vCPUs (AMD EPYC, Intel Xeon).", "rev-vdW-DF2 force constants of an adsorbate by finite differences in the DFT code, 2 runs (105 atoms): 938 to 2,796 s each on 16 vCPUs (AMD EPYC, Intel Xeon)."]}